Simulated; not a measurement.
{"formula": "Gd2PdSi3", "space_group": "P6/mmm", "property": "orbital make-up of the electronic states", "method": {"name": "r²SCAN, with Löwdin's projections of the states", "program": "our DFT code", "known_error": "In our tests on 61 crystals, our DFT code and VASP agreed within 0.05 eV on a centre and 1 point on a share nine times in ten, but another choice of orbitals often changes a share by 10 to 60% of itself, and typically moves a centre by 0.1 eV, or by 0.3 for an early metal's d and 0.7 for a metal's p."}, "notes": ["Our DFT code projects the states on free atoms' orbitals, made orthogonal by Löwdin's method, and our own script averages over energy, so counts and shares are approximate.", "A shell's centre is the mean energy of the middle 80% of its filled states, over all its element's atoms, and its marks are the means around their 10% and 90% points. Its count includes its share of the bonds, so a formally empty shell has one too.", "r²SCAN puts Gd's filled 4f states about 3 eV too high, and its empty ones too low.", "Energies are from the Fermi level, and states are counted down to −12 eV, or −17 for Gd 5d and Si 3p. A shell may have gaps between its marks, so its centre is a mean and needn't be a level. Weight in a distant band can pull a mark far out, and the centre too.", "Densities of states are of both spins, and are converged to about 5%, except beside narrow peaks and in dips. Those at the Fermi level are averaged over about 0.1 eV, so beside a steep edge they take in its tail.", "The rest of the states lies in shells that aren't named, such as most elements' outer s, or in no orbital, as between the atoms. Most metals' empty p shells aren't projected on, so their neighbours' counts and shares take in part of that weight.", "The d shell of Gd is wide enough to take in part of the neighbours' states, so its weight in the filled states and at the Fermi level can be too high.", "These states are calculated without spin–orbit coupling, which would split Gd 4f.", "The remaining notes are on the crystal's structure and ground state.", "r²SCAN can choose the wrong magnetic order in a metal."], "caution": "The crystal's structure or ground state is in some doubt; see the notes after the results.", "values": {"filled_shells": {"Gd 5d": {"electrons_per_atom": 2.2, "centre_eV": -2.67, "lower_mark_eV": -7.8, "upper_mark_eV": -0.4}, "Gd 4f": {"electrons_per_atom": 7.0, "centre_eV": -5.45, "lower_mark_eV": -5.5, "upper_mark_eV": -5.3}, "Pd 4d": {"electrons_per_atom": 9.2, "centre_eV": -4.05, "lower_mark_eV": -5.5, "upper_mark_eV": -2.3}, "Si 3p": {"electrons_per_atom": 2.9, "centre_eV": -3.52, "lower_mark_eV": -7.3, "upper_mark_eV": -1.2}}, "states_at_the_fermi_level_per_eV_per_atom": 0.37, "mean_states_per_eV_per_atom_in_ranges_from_the_fermi_level": {"−1.5 to 0 eV": 0.36, "−0.3 to 0 eV": 0.4, "0 to 0.3 eV": 0.36, "0 to 1.5 eV": 0.6}, "shares_at_the_fermi_level_percent": {"Gd 5d": 56, "Si 3p": 22, "Pd 4d": 7, "Gd 4f": 3, "the rest": 11}, "states_at_the_fermi_level_per_eV_per_atom_of_its_element": {"Gd 5d": 0.63, "Gd 4f": 0.033, "Pd 4d": 0.17, "Si 3p": 0.17}}, "structure": {"cell": {"a": 8.158, "c": 4.132}, "sites": [["Gd", "1a", 0, 0, 0], ["Gd", "3f", 0.5, 0, 0], ["Pd", "2d", "1/3", "2/3", 0.5], ["Si", "6m", 0.1659, 0.3318, 0.5]], "relaxed_in": "r²SCAN", "starting_structure": "a calculated one, made by putting other elements into a structure from the Materials Project or the Crystallography Open Database and relaxing it with the learned potential PET-OMat"}, "ground_state": {"method": "r²SCAN", "program": "our DFT code", "energy_above_hull_meV_per_atom": 0, "magnetic_order": "ferrimagnetic", "kind_of_order_is_decided_in_this_method": false}, "notes_on_the_results": {"notes": ["Within 1.5 eV of the Fermi level the density of states, per eV and atom and averaged over about 0.1 eV, is highest (2.59) at the upper end of that range. Within 1.5 eV of the Fermi level it is lowest (0.28) at +0.45 eV.", "The remaining notes are on the crystal's structure and ground state.", "Learned potentials relaxed some other structures of this formula and put them higher, and DFT didn't calculate them, so one may still be lower.", "The magnetic order is undecided, since the lowest states are too close to rank with confidence."]}, "run_times": {"this_property": ["Our DFT code, r²SCAN single point with density of states (12 atoms, 225 k-points, 1,600-point k-mesh for the density of states, spin-polarised): 70 s on 16 vCPUs (Intel Xeon)."]}}